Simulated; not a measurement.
{"formula": "CuPt2S4", "space_group": "P2/m", "property": "Seebeck coefficient against doping and temperature", "of": {"carriers": "holes"}, "method": {"name": "Boltzmann equation at a constant relaxation time, on r²SCAN's bands with spin–orbit coupling", "program": "The DFT code and BoltzTraP2 26.3.1", "known_error": "In our tests on 18 doped crystals with gaps under 1 eV in r²SCAN, it missed 76 measured coefficients by 24 μV/K in the median, and nine in ten by under 100."}, "notes": ["BoltzTraP2 interpolated the bands from 520 k-points that symmetry leaves distinct, and misses further points near the edges by about 2 meV.", "The undoped values hang on the gap, and the coefficient above all on the assumption that electrons and holes have the same relaxation time. At 300 K they hold only for a perfect crystal, since a real one's defects can outnumber so few carriers.", "Each mass is that of one parabolic band with as many holes and the same conductivity or Seebeck coefficient. Those are of the holes alone, and count the undoped crystal's own among them.", "The values without an axis are for grains of all orientations side by side. In so low a symmetry the axes are the conductivity's principal ones, which are found anew at each doping and temperature.", "While one sign of carrier conducts, the coefficient depends on how the relaxation time changes with energy, and not on its length. The second set of values has scattering in proportion to the density of states, which in doped crystals missed measurements by more, nearly always falling short, and sometimes had the wrong sign.", "Doping only moves the Fermi level in the static crystal's bands, which is crude at 10²¹ per cm³. Phonon drag and polarons are left out, and whether the crystal can be so doped or so heated isn't calculated.", "The remaining notes are on the crystal's structure and ground state.", "r²SCAN puts Cu's and Ag's filled d levels too high, so such a compound's gap is typically 0.6 to 1.1 eV too narrow, and can close."], "caution": "Some of these results are doubtful; see the notes after them.", "values": {"net_doping_per_cm3": [1e+18, 1e+19, 1e+20, 1e+21], "seebeck_coefficient_microvolt_per_K": {"300 K": [496, 303, 138, 86], "600 K": [-35, 347, 258, 117], "900 K": [-83, -3, 269, 142]}, "seebeck_coefficient_with_scattering_by_density_of_states_microvolt_per_K": {"300 K": [434, 245, 83, 9], "600 K": [-137, 202, 151, 25], "900 K": [-109, -66, 148, 54]}, "seebeck_coefficient_by_axis_microvolt_per_K": {"best conducting": {"300 K": [500, 306, 143, 92], "600 K": [199, 409, 272, 122], "900 K": [136, 203, 306, 144]}, "second": {"300 K": [492, 298, 125, 45], "600 K": [-317, 238, 212, 81], "900 K": [-299, -259, 164, 117]}, "third": {"300 K": [487, 296, 126, 68], "600 K": [-229, 168, 230, 113], "900 K": [-272, -220, 154, 146]}}, "conductivity_over_relaxation_time_1e18_per_ohm_m_s": {"300 K": [0.035, 0.35, 3.4, 35], "600 K": [0.21, 0.38, 3.2, 29], "900 K": [1.4, 1.4, 3.0, 23]}, "conductivity_over_relaxation_time_by_axis_1e18_per_ohm_m_s": {"best conducting": {"300 K": [0.072, 0.71, 7.0, 88], "600 K": [0.32, 0.78, 7.2, 70], "900 K": [2.0, 2.2, 6.7, 56]}, "second": {"300 K": [0.019, 0.19, 1.8, 9.7], "600 K": [0.16, 0.19, 1.4, 8.1], "900 K": [1.1, 0.99, 1.2, 6.6]}, "third": {"300 K": [0.014, 0.14, 1.3, 8.6], "600 K": [0.15, 0.16, 1.1, 7.6], "900 K": [1.0, 0.91, 1.1, 6.6]}}, "undoped_seebeck_coefficient_microvolt_per_K": {"300 K": -241, "600 K": -125, "900 K": -91}, "undoped_seebeck_coefficient_with_scattering_by_density_of_states_microvolt_per_K": {"300 K": -452, "600 K": -185, "900 K": -113}, "undoped_seebeck_coefficient_by_axis_microvolt_per_K": {"best conducting": {"300 K": 6, "600 K": 113, "900 K": 127}, "second": {"300 K": -531, "600 K": -362, "900 K": -303}, "third": {"300 K": -357, "600 K": -297, "900 K": -277}}, "undoped_conductivity_over_relaxation_time_1e18_per_ohm_m_s": {"300 K": 0.0024, "600 K": 0.22, "900 K": 1.4}, "undoped_conductivity_over_relaxation_time_by_axis_1e18_per_ohm_m_s": {"best conducting": {"300 K": 0.0033, "600 K": 0.3, "900 K": 2.0}, "second": {"300 K": 0.0022, "600 K": 0.19, "900 K": 1.2}, "third": {"300 K": 0.0016, "600 K": 0.16, "900 K": 1.0}}, "undoped_carriers_of_each_sign_per_cm3": {"300 K": 2.2e+16, "600 K": 2.4e+18, "900 K": 1.9e+19}, "fermi_level_below_the_valence_band_top_eV": {"300 K": [-0.08, -0.02, 0.07, 0.23], "600 K": [-0.18, -0.11, 0.02, 0.2], "900 K": [-0.19, -0.17, -0.05, 0.16]}, "conductivity_mass_in_electron_masses": {"300 K": [0.81, 0.81, 0.84, 0.8], "600 K": [0.86, 0.86, 0.88, 0.98], "900 K": [1.0, 1.0, 1.0, 1.2]}, "seebeck_mass_in_electron_masses": {"300 K": [1.0, 1.0, 1.2, 3.0], "600 K": [1.5, 1.5, 1.7, 2.2], "900 K": [1.8, 1.8, 1.8, 1.9]}, "highest_power_factor_over_relaxation_time_1e10_W_per_m_K2_s": {"300 K": 27, "600 K": 42, "900 K": 48}, "doping_at_that_power_factor_per_cm3": {"300 K": 8e+20, "600 K": 7e+20, "900 K": 7e+20}, "seebeck_coefficient_at_that_power_factor_microvolt_per_K": {"300 K": 97, "600 K": 140, "900 K": 167}, "with_a_coefficient_of_at_least_100_microvolt_per_K": {"highest_power_factor_over_relaxation_time_1e10_W_per_m_K2_s": {"300 K": 27}, "doping_at_that_power_factor_per_cm3": {"300 K": 8e+20}, "seebeck_coefficient_at_that_power_factor_microvolt_per_K": {"300 K": 100}}, "gap_of_these_bands_eV": 0.33}, "structure": {"cell": {"a": 6.23, "b": 6.931, "c": 6.417, "beta": 115.22}, "sites": [["Cu", "2m", 0.1612, 0, 0.3577], ["Pt", "1b", 0, 0.5, 0], ["Pt", "1h", 0.5, 0.5, 0.5], ["Pt", "2j", 0.5, 0.2484, 0], ["S", "2m", 0.2468, 0, 0.755], ["S", "2n", 0.2366, 0.5, 0.783], ["S", "4o", 0.2834, 0.2676, 0.2308]], "relaxed_in": "r²SCAN", "starting_structure": "a calculated one from the Materials Project"}, "ground_state": {"method": "r²SCAN", "program": "dft", "energy_above_hull_meV_per_atom": 0, "magnetic_order": "none"}, "notes_on_the_results": {"notes": ["The undoped crystal's own electrons and holes change the coefficient by 10 μV/K or more up to 10¹⁹ per cm³ at 600 K and up to 10²⁰ at 900 K, and the second set's often at heavier doping and lower temperature too. Those values, of which some even have their sign reversed, hang on the gap, and on giving electrons and holes the same relaxation time. r²SCAN usually makes a gap too narrow. HSE06 gives these bands a gap of 0.98 eV.", "The bands have a gap of 0.33 eV, against a gap of 0.26 eV without spin–orbit coupling.", "Within 0.3 eV of their top, the valence bands have maxima at the zone-boundary point k = (0, 0.5, 0) (one valley), at a point near k = (0.15, 0.5, −0.32) (2 valleys, 0.19 eV lower), at the zone-boundary point k = (0.5, 0.5, 0) (one valley, 0.20 eV lower) and at the zone-boundary point k = (0, 0, 0.5) (one valley, 0.29 eV lower). Here k is in the reciprocal axes of the conventional cell. Valleys with a barrier of under 15 meV between them count as one.", "The highest power factor is sought among the dopings of 10¹⁷ to 10²¹ per cm³ that give the coefficient the carriers' own sign, and leave the Fermi level within 0.5 eV of the gap. At 300 K its coefficient is under 100 μV/K in size, so the carriers' own conduction of heat would leave a poor thermoelectric."]}, "run_times": {"this_property": ["r²SCAN+SOC single point with band energies, 5 runs (14 atoms, 72 k-points): from 30 s (bands at 55 k-points) to 57 s (bands at 131 k-points) on 16 vCPUs (AMD EPYC), summing to 3.9 min.", "BoltzTraP2, band interpolation and Boltzmann transport (14 atoms, 12 bands, 520 irreducible k-points): 6 s on 4 vCPUs (AMD EPYC).", "BoltzTraP2, band interpolation and search for valleys (14 atoms, 12 bands, 520 irreducible k-points): 3 s on 4 vCPUs (AMD EPYC).", "Together these used 63 vCPU-minutes."]}}